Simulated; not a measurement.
{"formula": "AgTaO3", "space_group": "R-3c", "property": "point defect", "of": {"defect": "interstitial H"}, "method": {"name": "DD-RSH-CAM supercell at one k-point, with the atoms held where r²SCAN left them after a search in PBEsol, and corrected for its size", "program": "VASP 6.6.1, with our DFT code for the band gap and the permittivities, and pydefect 0.10.1 for the correction", "known_error": "Hydrogen's levels were 0.13 eV from measured ones on average in eight semiconductors, though in wide gaps it came out deep where a shallow state is also seen."}, "notes": ["Only its likeliest places were calculated, so a lower one may have been missed. Only the nearest neighbours are listed, so longer bonds may be left out.", "The remaining notes are on the crystal's structure and ground state.", "r²SCAN puts Cu's and Ag's filled d levels too high, so such a compound's gap is typically 0.8 to 1.5 eV too narrow, and can close."], "structure": {"cell": {"a": 5.522, "c": 13.763}, "sites": [["Ag", "6a", 0, 0, 0.25], ["Ta", "6b", 0, 0, 0], ["O", "18e", 0.442, 0, 0.25]], "relaxed_in": "r²SCAN", "starting_structure": "a calculated one from the Materials Project"}, "values": {"host_band_gap_eV": 4.24, "stable_charges": [1, -1], "transition_levels": [{"charges": "+1/-1", "above_valence_band_eV": 4.06, "below_conduction_band_eV": 0.19}]}, "ground_state": {"method": "r²SCAN", "program": "our DFT code", "energy_above_hull_meV_per_atom": 0, "magnetic_order": "none"}, "notes_on_the_results": {"notes": ["Charges from +1 to −1 were calculated, in a supercell of 60 atoms whose images lie 9.6 Å apart. There, at one mean-value k-point, away from Γ, VASP relaxed eleven defect structures with PBEsol, and then, with r²SCAN, the best at each charge that the defect held. A relaxation stops, often at its first step in the second functional, once it is predicted to gain under 4 meV more in the first or 8 meV in the second, and that gain is counted. One that runs out of steps may have up to 50 meV left. The size correction (after Kumagai and Oba) uses a static permittivity taken as over 200. In our DFT code's perturbation theory with r²SCAN a polar vibration is too near zero in frequency to fix the permittivity, and that vibration is taken as real and very soft.", "VASP then ran DD-RSH-CAM on three of the defect's structures and on the perfect cell, with the atoms held. Those are the states that were stable in r²SCAN or might become so, and the hybrid hasn't tested any other charge. The valence-band top is the perfect cell's highest level, moved by r²SCAN's step from its k-point to the true top, and the gap of 4.2 eV is DD-RSH-CAM's by our DFT code. These values leave out spin–orbit coupling, which narrows the ground state's gap by 0.06 eV. DD-RSH-CAM's share of exact exchange falls from 100% at short range to 17% at long range, which is the inverse of the crystal's electronic permittivity, and is half way between at 0.3 Å. Where a band edge is made of d levels whose shell isn't full, DD-RSH-CAM's gap can be far too wide: by 1 to 3 eV in the monoxides from MnO to NiO (Liu et al., 2020, J. Phys.: Condens. Matter 32, 015502). In our tests it is 0.7 eV too wide in TiO₂, whose shell is empty, and in LiCoO₂, whose cobalt has no moment, it is 6.5 eV where HSE06 gives 4.2.", "As the Fermi level rises through the gap, the defect's charge goes from +1 to −1. (+1/−1) lies 4.06 eV above the valence-band top and 0.19 eV below the conduction-band bottom. It takes more than one electron at once (negative U), and there the charge 0 lies 0.18 eV higher by a hydrogen-like estimate.", "Counting from the valence-band top, the study from r²SCAN's energies, in HSE06's gap of 3.4 eV, has (+1/−1) at 3.31 eV. That puts (+1/−1) 0.06 eV below HSE06's conduction-band bottom.", "At a charge of +1, it has 1 O at 0.99 Å. At a charge of −1, it has 1 Ag at 1.71 Å and 1 Ta at 1.76 Å."]}, "run_times": {"this_property": ["Our DFT code, r²SCAN DFPT permittivity and Born charges with their ground state (10 atoms, 5×5×5 k-mesh, further k-points of its own for the field's response): 16 s on 16 vCPUs (AMD EPYC).", "Our DFT code, RPA@r²SCAN dielectric matrix at one q-point with its ground state (10 atoms, 4 k-points, 1,087 empty bands, 150 eV screening cutoff): 7 s on 16 vCPUs (AMD EPYC).", "Our DFT code, DD-RSH-CAM single point (10 atoms, 4×4×4 k-mesh): 22 s on 16 vCPUs (AMD EPYC).", "Our DFT code, DD-RSH-CAM's screened stand-in single point with band energies (10 atoms, 4×4×4 k-mesh, bands at 2 k-points): 25 s on 16 vCPUs (AMD EPYC).", "Our DFT code, HSE06 single point with band energies (10 atoms, 4×4×4 k-mesh, bands at 2 k-points): 22 s on 16 vCPUs (AMD EPYC).", "Our DFT code, r²SCAN single point with band energies (10 atoms, 196 k-points, bands at 4 k-points): 9 s on 4 vCPUs (AMD EPYC).", "Our DFT code, r²SCAN DFPT Γ-point phonons, permittivity and Born charges with their ground state (10 atoms, 5×5×5 k-mesh, further k-points of its own for the field's response): 20 s on 16 vCPUs (AMD EPYC).", "Our DFT code, r²SCAN DFPT Γ-point phonons with their ground state (10 atoms, 8×8×8 k-mesh): 35 s on 16 vCPUs (AMD EPYC).", "pydefect, finite-size charge corrections, 15 runs: 2 to 3 s each on 4 vCPUs, summing to 32 s.", "Its runs, timed or not, include those on the perfect crystal, and the semilocal search for the defect's structures."]}}